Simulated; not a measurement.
{"formula": "La3Zn2Ge", "space_group": "P-3m1", "property": "Bader charges", "method": {"name": "r²SCAN, with Bader's analysis of the density", "program": "our DFT code", "known_error": "In our tests on over 100 crystals, our DFT code's and VASP's mean charges of an element differed by 0.01 e in the median, and by about 0.3 e at most, in perchlorates, where our DFT code's match a calculation with all the electrons."}, "notes": ["A Bader charge is not an oxidation state: in a salt it's usually smaller, and in an alloy it also counts how the atoms share the space.", "Our own script averages the atoms' charges, and gives any maximum of the density on a bond between two like atoms of a non-metal or metalloid to those atoms.", "Electrons between the atoms, as in an electride, count as an atom's unless the density has a maximum there."], "structure": {"cell": {"a": 5.299, "c": 6.542}, "sites": [["La", "1a", 0, 0, 0], ["La", "2d", "1/3", "2/3", 0.3464], ["Zn", "2d", "1/3", "2/3", 0.8698], ["Ge", "1b", 0, 0, 0.5]], "relaxed_in": "r²SCAN", "starting_structure": "a calculated one from the Alexandria database"}, "values": {"mean_charges_e": {"La": 1.23, "Zn": -0.98, "Ge": -1.73}, "mean_basin_volumes_Å3": {"La": 24.8, "Zn": 26.0, "Ge": 32.6}}, "ground_state": {"method": "r²SCAN", "program": "our DFT code", "energy_above_hull_meV_per_atom": 78, "magnetic_order": "none"}, "run_times": {"this_property": ["Our DFT code, r²SCAN single point with Bader charges (6 atoms, 800 k-points): 24 s on 4 vCPUs (AMD EPYC)."]}}